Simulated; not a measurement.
{"formula": "Sc4InC2Sb", "space_group": "P-6m2", "property": "relaxed structure and formation energy", "method": {"name": "r²SCAN", "program": "dft", "known_error": "On alloys and other crystals with few anions or none in our tests, it missed measured formation enthalpies by 0.05 eV per atom and volumes by 1.5% on average. Its competing phases and elements may have used any of our builds. Put on one zero, their energies agreed within 0.13 meV per atom in nine of ten, but about one magnetic run in fifty ended in another state."}, "notes": ["A learned potential took the relaxation's first steps, and DFT finished it. No distortion of lower symmetry was looked for, except any that an order of spins or orbitals brings, so the crystal may be unstable against one.", "The values with spin–orbit coupling rest on a further run, with no atom moved. All the others leave it out.", "The hull is built from a list of measured and predicted phases of these elements, in the same method. Most of those were relaxed by a learned potential and then loosely by DFT, which in a few left the potential's cell as it was.", "In our tests the cohesive energies of 22 transition metals missed by 0.4 eV per atom on average, and a compound carries its elements' errors in proportion.", "The states at the Fermi level are averaged over about 0.1 eV.", "A label such as Sc1 counts that element's sites, in the structure's order.", "Our list of phases has no other structure of this formula, so none was compared."], "values": {"formation_energy_eV_per_atom": -0.776, "energy_above_hull_meV_per_atom": 12, "cohesive_energy_eV_per_atom": 5.31, "band_gap_eV": 0.0, "states_at_fermi_level_per_eV_per_atom": 0.3, "unenhanced_sommerfeld_coefficient_mJ_per_K2_per_mol_of_atoms": 0.7, "density_g_per_cm3": 5.0, "volume_Å3_per_atom": 18.28, "magnetic_order": "none", "formation_energy_with_spin_orbit_eV_per_atom": -0.777, "band_gap_with_spin_orbit_eV": 0.0, "states_at_fermi_level_with_spin_orbit_per_eV_per_atom": 0.3, "dimensions_of_bonding": 3, "is_polar": false, "nearest_neighbours_Å": {"Sc–C": 2.28, "Sc–Sb": 3.1, "Sc–In": 3.21}, "neighbours": {"Sc1": "3 C at 2.28 Å, 3 Sb at 3.10 Å and 9 Sc (3 at 3.11 and 6 at 3.38 Å)", "Sc2": "3 C at 2.32 Å, 9 Sc (3 at 3.11 and 6 at 3.38 Å) and 3 In at 3.21 Å", "In": "6 Sc at 3.21 Å and 6 In at 3.38 Å [anticuboctahedron]", "C": "6 Sc (3 at 2.28 and 3 at 2.32 Å) [CSc₆ octahedron, angles 85 to 96°]", "Sb": "6 Sc at 3.10 Å and 6 Sb at 3.38 Å [anticuboctahedron]"}, "lowest_mixture_of_other_formulas": [{"formula": "Sc3InC", "space_group": "Pm-3m", "share_of_atoms": 0.625, "formation_energy_eV_per_atom": -0.812, "structure_is_from": "the Materials Project"}, {"formula": "ScSb", "space_group": "Fm-3m", "share_of_atoms": 0.25, "formation_energy_eV_per_atom": -1.121, "structure_is_from": "the Materials Project"}, {"formula": "C", "share_of_atoms": 0.125}], "energy_above_that_mixture_meV_per_atom": 12}, "structure": {"cell": {"a": 3.384, "c": 14.747}, "sites": [["Sc", "2g", 0, 0, 0.3372], ["Sc", "2h", "1/3", "2/3", 0.1731], ["In", "1a", 0, 0, 0], ["C", "2i", "2/3", "1/3", 0.2579], ["Sb", "1d", "1/3", "2/3", 0.5]], "relaxed_in": "r²SCAN", "before_relaxation": {"source": "a calculated one from the Open Quantum Materials Database", "space_group": "P-6m2", "cell": {"a": 3.384, "c": 14.83}, "sites": [["Sc", "2g", 0, 0, 0.3369], ["Sc", "2h", "1/3", "2/3", 0.1735], ["In", "1a", 0, 0, 0], ["C", "2i", "2/3", "1/3", 0.2573], ["Sb", "1d", "1/3", "2/3", 0.5]]}}, "notes_on_the_results": {"notes": ["Through its 3 C, each Sc shares edges with 3 Sc, and corners with 9 Sc (Sc–C–Sc 94 to 178°). That count leaves out In and Sb.", "The formation energy is relative to hcp Sc (ferromagnetic in r²SCAN, unlike the real metal; the moments lower that metal by about 40 meV per Sc atom), tetragonal In, graphite and rhombohedral Sb.", "No lower state came from starting with parallel spins."]}, "run_times": {"relaxation_and_ground_state": ["The learned potential PET-MAD, first guess at the structure, which DFT may not use (8 atoms): 15 s on 4 vCPUs (AMD EPYC).", "r²SCAN single point, 5 runs (8 atoms): from 8 s (363 k-points, light settings) to 21 s (900 k-points) on 4 vCPUs (AMD EPYC), summing to 76 s.", "r²SCAN relaxation (8 atoms, 363 k-points, 5 steps): 23 s on 4 vCPUs (AMD EPYC).", "r²SCAN relaxation (8 atoms, 900 k-points, 4 steps): 12 s on 16 vCPUs (AMD EPYC).", "r²SCAN single point with band energies (8 atoms, 432 k-points, bands at 144 k-points): 30 s on 4 vCPUs (AMD EPYC).", "r²SCAN single point with density of states (8 atoms, 162 k-points, 1,296-point k-mesh for the density of states): 23 s on 4 vCPUs (AMD EPYC).", "r²SCAN+SOC single point with density of states (8 atoms, 162 k-points, 1,296-point k-mesh for the density of states): 18 s on 16 vCPUs (AMD EPYC).", "Together these used 19 vCPU-minutes."]}}